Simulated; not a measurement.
{"formula": "SnAsTe3", "space_group": "R3m", "property": "Mössbauer parameters", "of": {"nucleus": "119Sn"}, "method": {"name": "r²SCAN+rVV10", "program": "dft", "known_error": "In our tests its isomer shifts missed 27 measured ones by 0.12 mm/s on average, and its splittings were typically a quarter off, and too large for tin(II)."}, "notes": ["The parameters are for atoms at rest. Velocities are for the γ ray of 23.87 keV. The splitting has the sign of eQVzz, for the excited level's tabulated quadrupole moment Q of −132 mb (Stone, IAEA, INDC(NDS)-0833, 2021).", "The isomer shift is against CaSnO₃ or SnO₂, from the density at the nucleus by a straight line that is fitted to the measured shifts of 27 sites. How well it ranks similar crystals hasn't been tested.", "Spin–orbit coupling is left out, which can move the gradients at and beside Sn and Te. In our tests it moved some heavy elements' by next to nothing, and Bi's in Bi₂Se₃ by over half."], "structure": {"cell": {"a": 4.131, "c": 30.296}, "sites": [["Sn", "3a", 0, 0, 0], ["As", "3a", 0, 0, 0.2061], ["Te", "3a", 0, 0, 0.3897], ["Te", "3a", 0, 0, 0.5995], ["Te", "3a", 0, 0, 0.8213]], "relaxed_in": "r²SCAN+rVV10", "starting_structure": "a calculated one, made by putting other elements into a structure from the Materials Project or the Crystallography Open Database and relaxing it with the learned potential PET-OMat"}, "values": {"sites": {"Sn": {"isomer_shift_mm_per_s": 2.64, "quadrupole_splitting_mm_per_s": -0.07, "Vzz_1e21_V_per_m2": 0.79, "asymmetry": 0, "Vzz_axis": "along c"}}}, "ground_state": {"method": "r²SCAN+rVV10", "program": "dft", "energy_above_hull_meV_per_atom": 26, "magnetic_order": "none"}, "notes_on_the_results": {"notes": ["By Löwdin's projections, Sn's valence shell holds 1.65 s and 2.19 p electrons, of which the p orbital along the axis of Vzz holds 0.74 electrons, and the two across it 0.73 each on average. These counts move charge from anions to cations, so they compare only between sites with like neighbours, and to about 0.03 electron. In our tests an imbalance of under 0.2 electron followed the gradient poorly. In a few test crystals an s electron was worth about +3.6 mm/s of shift, and a p electron −0.4."]}, "run_times": {"this_property": ["r²SCAN+rVV10 single point with electric field gradients, 2 runs (5 atoms): 14 s (1,600 k-points) and 32 s (3,267 k-points) on 16 vCPUs.", "r²SCAN+rVV10 single point (5 atoms, 722 k-points): 35 s on 4 vCPUs (AMD EPYC).", "Together these used 15 vCPU-minutes."]}}